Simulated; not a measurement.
{"formula": "Sc3Hf4Zr", "space_group": "Pmm2", "property": "relaxed structure and formation energy", "method": {"name": "r²SCAN", "program": "dft", "known_error": "On alloys and other crystals with few anions or none in our tests, it missed measured formation enthalpies by 0.05 eV per atom and volumes by 1.5% on average. Its competing phases and elements may have used any of our builds. Put on one zero, their energies agreed within 0.13 meV per atom in nine of ten, but about one magnetic run in fifty ended in another state."}, "notes": ["A learned potential took the relaxation's first steps, and DFT finished it. No distortion of lower symmetry was looked for, except any that an order of spins or orbitals brings, so the crystal may be unstable against one.", "The values with spin–orbit coupling rest on a further run, with no atom moved. All the others leave it out.", "The hull is built from a list of measured and predicted phases of these elements, in the same method. Most of those were relaxed by a learned potential and then loosely by DFT, which in a few left the potential's cell as it was.", "In our tests the cohesive energies of 22 transition metals missed by 0.4 eV per atom on average, and a compound carries its elements' errors in proportion.", "The states at the Fermi level are averaged over about 0.1 eV.", "A label such as Sc1 counts that element's sites, in the structure's order.", "The formation energy is relative to hcp Sc (ferromagnetic in r²SCAN, unlike the real metal; the moments lower that metal by about 40 meV per Sc atom), hcp Hf and ω-Zr (lower in r²SCAN than its usual form).", "Our list of phases has no other structure of this formula, so none was compared."], "structure": {"cell": {"a": 3.155, "b": 4.91, "c": 11.766}, "sites": [["Sc", "1a", 0, 0, 0], ["Sc", "1b", 0, 0.5, 0.1259], ["Sc", "1c", 0.5, 0, 0.5011], ["Hf", "1a", 0, 0, 0.7447], ["Hf", "1b", 0, 0.5, 0.3809], ["Hf", "1c", 0.5, 0, 0.2445], ["Hf", "1d", 0.5, 0.5, 0.8767], ["Zr", "1d", 0.5, 0.5, 0.6267]], "relaxed_in": "r²SCAN", "before_relaxation": {"source": "a calculated one from the Alexandria database", "space_group": "Pmm2", "cell": {"a": 3.158, "b": 4.897, "c": 11.764}, "sites": [["Sc", "1a", 0, 0, 0], ["Sc", "1b", 0, 0.5, 0.1279], ["Sc", "1c", 0.5, 0, 0.5009], ["Hf", "1a", 0, 0, 0.7451], ["Hf", "1b", 0, 0.5, 0.383], ["Hf", "1c", 0.5, 0, 0.2439], ["Hf", "1d", 0.5, 0.5, 0.8795], ["Zr", "1d", 0.5, 0.5, 0.6283]]}}, "values": {"formation_energy_eV_per_atom": 0.046, "energy_above_hull_meV_per_atom": 55, "cohesive_energy_eV_per_atom": 5.36, "band_gap_eV": 0.0, "states_at_fermi_level_per_eV_per_atom": 0.86, "unenhanced_sommerfeld_coefficient_mJ_per_K2_per_mol_of_atoms": 2.02, "density_g_per_cm3": 8.56, "volume_Å3_per_atom": 22.79, "magnetic_order": "none", "formation_energy_with_spin_orbit_eV_per_atom": 0.042, "band_gap_with_spin_orbit_eV": 0.0, "states_at_fermi_level_with_spin_orbit_per_eV_per_atom": 0.86, "dimensions_of_bonding": 3, "is_polar": true, "nearest_neighbours_Å": {"Sc–Sc": 2.87, "Sc–Zr": 2.87, "Hf–Zr": 2.94, "Sc–Hf": 3.0}, "neighbours": {"Sc1 and Sc2": "4 Sc at 2.87 to 3.16 Å and 7 Hf at 3.00 to 3.33 Å", "Sc3": "2 Zr at 2.87 Å, 7 Hf (1 at 3.02, 4 at 3.24 and 2 at 3.27 Å) and 2 Sc at 3.16 Å", "Hf1": "3 Sc (1 at 3.00 and 2 at 3.27 Å), 6 Hf (2 at 3.16 and 4 at 3.31 Å) and 4 Zr at 3.23 Å", "Hf2": "5 Sc (1 at 3.00 and 4 at 3.24 Å), 6 Hf (2 at 3.16 and 4 at 3.33 Å) and 2 Zr at 3.29 Å", "Hf3": "7 Sc (1 at 3.02, 4 at 3.23 and 2 at 3.28 Å) and 6 Hf (2 at 3.16 and 4 at 3.33 Å)", "Hf4": "1 Zr at 2.94 Å, 6 Hf (2 at 3.16 and 4 at 3.31 Å) and 6 Sc (4 at 3.26 and 2 at 3.33 Å)", "Zr": "2 Sc at 2.87 Å, 7 Hf (1 at 2.94, 4 at 3.23 and 2 at 3.29 Å) and 2 Zr at 3.16 Å"}, "lowest_mixture_of_other_formulas": [{"formula": "ScHf5", "space_group": "P-62m", "share_of_atoms": 0.525, "formation_energy_eV_per_atom": -0.006, "structure_is_from": "the Materials Project"}, {"formula": "Sc", "share_of_atoms": 0.287}, {"formula": "HfZr2", "space_group": "P6/mmm", "share_of_atoms": 0.188, "formation_energy_eV_per_atom": -0.03, "structure_is_from": "OQMD"}], "energy_above_that_mixture_meV_per_atom": 55}, "notes_on_the_results": {"notes": ["No lower state came from starting with parallel or opposed spins."]}, "run_times": {"relaxation_and_ground_state": ["The learned potential PET-MAD, first guess at the structure, which DFT may not use (8 atoms): 11 s on 4 vCPUs (Intel Xeon).", "r²SCAN single point, 19 runs (8 atoms): from 19 s (160 k-points, light settings) to 46 s (160 k-points, spin-polarised, light settings) on 4 vCPUs (AMD EPYC), summing to 10 min.", "r²SCAN single point, 2 runs (16 atoms, spin-polarised, light settings): 24 s (80 k-points) and 52 s (108 k-points) on 16 vCPUs (AMD EPYC).", "r²SCAN relaxation (8 atoms, 192 k-points, 5 steps): 14 s on 16 vCPUs (AMD EPYC).", "r²SCAN single point with band energies (8 atoms, 264 k-points, bands at 227 k-points): 62 s on 16 vCPUs (AMD EPYC).", "r²SCAN single point with density of states (8 atoms, 120 k-points, 960-point k-mesh for the density of states): 9 s on 16 vCPUs (AMD EPYC).", "r²SCAN+SOC single point with density of states (8 atoms, 120 k-points, 960-point k-mesh for the density of states): 39 s on 16 vCPUs (AMD EPYC).", "Together these used 96 vCPU-minutes."]}}